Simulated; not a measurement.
{"formula": "Rh2As", "space_group": "Fm-3m", "property": "plasma frequency and Fermi velocity", "method": {"name": "r²SCAN", "program": "The DFT code and BoltzTraP2 26.3.1", "known_error": "In our tests on 28 metals, its plasma frequencies missed the measured ones by 13% in the median and were mostly too high, most of all in the magnets Fe and FeSn, at 1.7 and 2.6 times the measured."}, "notes": ["BoltzTraP2 interpolated the bands from 145 irreducible k-points. The sums over the Fermi surface are at 300 K, without spin–orbit coupling. The plasma frequency is Drude's, unscreened. All electrons are taken to have one mean free path λ, which isn't calculated. Correlations that make electrons heavier are left out."], "values": {"plasma_frequency_eV": 6.34, "rms_fermi_velocity_1e5_m_per_s": 8.32, "resistivity_times_mean_free_path_1e-16_ohm_m2": 10.3}, "structure": {"cell": {"a": 5.692}, "sites": [["Rh", "8c", 0.25, 0.25, 0.25], ["As", "4a", 0, 0, 0]], "relaxed_in": "r²SCAN", "starting_structure": "a calculated one from the Materials Project"}, "ground_state": {"method": "r²SCAN", "program": "dft", "energy_above_hull_meV_per_atom": 0, "magnetic_order": "none"}, "run_times": {"this_property": ["r²SCAN single point with band energies, 3 runs (3 atoms, 1,024 k-points): from 2 s (bands at 72 k-points) to 3 s (bands at 320 k-points) on 4 vCPUs (AMD EPYC), summing to 7 s.", "BoltzTraP2, band interpolation and Boltzmann transport, 2 runs (3 atoms, 3 bands): 7 s (145 irreducible k-points) and 8 s (72 irreducible k-points) on 4 vCPUs (Intel Xeon).", "Together these used 88 vCPU-seconds."]}}